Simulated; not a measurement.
{"formula": "BiNbO4", "space_group": "C2/c", "property": "refractive index and optical absorption", "method": {"name": "r²SCAN with spin–orbit coupling, by independent particles, with the shift that would give HSE06's gap without the coupling, and without excitons, local fields or phonons", "program": "dft", "known_error": "In our tests it missed 15 measured gaps of compounds of Tl, Pb or Bi by 0.4 eV on average, mostly too low, and eight refractive indices were 4% too high."}, "notes": ["Each transition is smeared by 0.1 eV, which limits how well an onset is placed.", "The onsets share the error of HSE06's gap. In our tests on 25 oxides of early transition metals to which it gave 2 to 4 eV, HSE06 missed the measured gap, mostly an edge of absorption, by 0.4 eV on average, and was usually too wide.", "The remaining notes are on the crystal's structure and ground state.", "With spin–orbit coupling a gap in r²SCAN is usually too narrow, so it needn't be nearer the real one than the gap without."], "caution": "The crystal's structure or ground state is in some doubt; see the notes after the results.", "values": {"refractive_index_at_long_wavelengths": 2.46, "electronic_permittivity": 6.06, "refractive_index_at_589_nm": 2.59, "refractive_index_at_589_nm_by_polarisation": {"along b": 2.47, "at 64° from a": 2.59, "at 24° from c": 2.69}, "birefringence_at_long_wavelengths": 0.163, "birefringence_at_589_nm": 0.217, "abbe_number": 15, "onset_of_direct_absorption_at_1_per_μm_eV": 3.55, "onset_above_band_gap_eV": 0.08, "onset_of_direct_absorption_at_10_per_μm_eV": 3.65, "direct_absorption_at_589_nm_per_μm": 0, "efficiency_of_an_ideal_solar_cell_0.5_μm_thick_by_direct_absorption_percent": 1.0}, "structure": {"cell": {"a": 7.176, "b": 11.265, "c": 5.112, "beta": 130.09}, "sites": [["Bi", "4e", 0, 0.134, 0.25], ["Nb", "4e", 0, 0.6002, 0.25], ["O", "8f", 0.1527, 0.2927, 0.6609], ["O", "8f", 0.2323, 0.4678, 0.1996]], "relaxed_in": "r²SCAN", "starting_structure": "a calculated one from the Alexandria database"}, "ground_state": {"method": "r²SCAN", "program": "dft", "energy_above_hull_meV_per_atom": 18, "magnetic_order": "none"}, "notes_on_the_results": {"notes": ["Every transition is moved up by 0.78 eV, which without the coupling would make the least direct gap 3.81 eV, as in HSE06. The coupling narrows r²SCAN's least direct gap by 0.26 eV, to 2.77 eV, which the shift makes 3.55 eV. It narrows r²SCAN's band gap by 0.24 eV, and the same change turns the 3.71 eV in HSE06 into 3.47 eV.", "The polarisations' onsets lie close together: their spread, from where one reaches 1 per μm to where all do, is 0.07 eV.", "Up to 11 eV, the mean ε₂, smoothed, has peaks of 5.2 at 4.3 eV and 7.6 at 5.4 eV.", "Without the coupling, by the same functional and shift, absorption would reach 1 per μm at 3.81 eV, which is 0.10 eV above its band gap of 3.71 eV; the spread between polarisations would be 0.35 eV; the index at 589 nm would be 2.51; the Abbe number would be 18.4; a film's efficiency would be 0.2%.", "The remaining notes are on the crystal's structure and ground state.", "The crystal lies 18 meV per atom above another structure of this formula, a measured one (COD 1532718) in space group Pnna.", "Without spin–orbit coupling, a wide gap in r²SCAN of an oxide of Bi is typically within about 10% of the measured edge of absorption."]}, "run_times": {"this_property": ["r²SCAN single point (12 atoms, 60 k-points): 9 s on 4 vCPUs (AMD EPYC).", "HSE06 single point with band energies (12 atoms, 60 k-points, bands at 8 k-points): 18 s on 16 vCPUs (AMD EPYC).", "r²SCAN+SOC single point with band energies (12 atoms, 60 k-points, with a search for the band edges over many further k-points): 13 s on 16 vCPUs (AMD EPYC).", "r²SCAN+SOC single point with independent-particle optics (12 atoms, 128 k-points, 3,456-point k-mesh for the optics, 92 empty bands): 16 min on 32 vCPUs (AMD EPYC).", "r²SCAN single point with independent-particle optics (12 atoms, 128 k-points, 3,456-point k-mesh for the optics, 46 empty bands): 2.8 min on 16 vCPUs (AMD EPYC).", "r²SCAN single point with independent-particle optics (12 atoms, 120 k-points, 46 empty bands): 3.8 min on 4 vCPUs (AMD EPYC).", "Together these used 9.6 vCPU-hours."]}}